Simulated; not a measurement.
{"series": "On chlorides, heavier halides and chlorinated surfaces, a metal atom takes 2 SCH₃ in exchange for the surface's halide", "what_changes": "the surface", "about": "These values are gathered from the members' own records, and the series may have further members that aren't given here. A pair of members is compared in the methods that have both. The methods disagree on it if two put it in opposite orders, each by more than any stated margin, and it's otherwise too close to tell if one is within that margin. Signs are counted likewise. A percentage is null where the mean size is within the margin. Agreement between methods doesn't show that they're right.", "quantities": [{"quantity": "the energy to take up the last ligand from its acid, in eV", "methods_and_checks": ["A model of a step in thermal atomic layer etching. Materials and reagents are varied systematically, so this pair needn't be a known or workable etch. Each value is the energy of its equation's right side less the left, so a large positive one is a very unfavourable step. What isn't in square brackets is a gas. Each gas is the one written molecule, though some would condense or form dimers, as those of Al and Ga do strongly. Plane-wave PAW DFT, with no zero-point terms. Learned potentials proposed the structures, r²SCAN+rVV10 converged them, and any other method is a single point on those. RPBE has no dispersion term, so can put a state that dispersion binds, as it does a large adsorbed molecule, far too high. This sort missed our check against the temperatures at which chlorosilanes and TiCl₄ begin to etch fluoride powders, which tests only an order. Over 17 cases, the energy of an atom's whole removal from one flat face in r²SCAN+rVV10 put 28 of 38 like pairs (74%) in the measured order, where the mark was 75% and chance gives 50%. Those cases rest on seven slabs, and no other ligand or sort of surface was tested. With two or more ligands on the atom, one search alone can miss a far lower form. "], "members": [{"member": "CuCl₂(001)", "note": "[Cu with 1 SCH₃] + CH₃SH → [Cu with 2 SCH₃] + HCl. RPBE and rev-vdW-DF2 are less sure here.", "r²SCAN+rVV10": -0.22, "HSE06-D3(BJ)": -0.2, "rev-vdW-DF2": -0.34, "RPBE": 0.0}, {"member": "GaN(0001), with three Cl for every four top Ga atoms", "note": "[Ga with 1 SCH₃] + CH₃SH → [Ga with 2 SCH₃] + HCl. With 2 SCH₃, 4 of the surface's own Cl have gone to new sites, and that state's energy includes this, on which the methods can differ much. With 2 SCH₃, a ligand is mainly bonded to a neighbouring Ga atom. Its own record lists a doubt.", "r²SCAN+rVV10": 0.14, "HSE06-D3(BJ)": 0.02, "rev-vdW-DF2": 0.12, "RPBE": 0.42, "ωB97M-V": 0.17}, {"member": "LaCl₃(10-10)", "note": "[La with 1 SCH₃] + CH₃SH → [La with 2 SCH₃] + HCl.", "r²SCAN+rVV10": 0.44, "HSE06-D3(BJ)": 0.33, "rev-vdW-DF2": 0.41, "RPBE": 0.64, "ωB97M-V": 0.47}, {"member": "MgCl₂(10-14)", "note": "[Mg with 1 SCH₃] + CH₃SH → [Mg with 2 SCH₃] + HCl.", "r²SCAN+rVV10": 0.69, "HSE06-D3(BJ)": 0.54, "rev-vdW-DF2": 0.65, "RPBE": 0.98, "ωB97M-V": 0.67}, {"member": "MnCl₂(10-14)", "note": "[Mn with 1 SCH₃] + CH₃SH → [Mn with 2 SCH₃] + HCl.", "r²SCAN+rVV10": 0.42, "HSE06-D3(BJ)": 0.37, "rev-vdW-DF2": 0.34, "RPBE": 0.53, "ωB97M-V": 0.46}, {"member": "NiCl₂(10-14)", "note": "[Ni with 1 SCH₃] + CH₃SH → [Ni with 2 SCH₃] + HCl. rev-vdW-DF2 is less sure here.", "r²SCAN+rVV10": 0.12, "HSE06-D3(BJ)": 0.09, "rev-vdW-DF2": -0.06, "RPBE": 0.36}, {"member": "chlorinated monoclinic HfO₂(-111), with 9.2 Cl per nm²", "note": "[Hf with 1 SCH₃] + CH₃SH → [Hf with 2 SCH₃] + HCl. It starts from a rebuilt surface, 0.76 eV below the prepared one in r²SCAN+rVV10, in which the Hf atom has already come out onto the surface, 3.2 Å from its site, and has 5 Cl and 1 O as neighbours. Some O and Cl have also changed sites. With 2 SCH₃, 1 of the surface's own O has changed site. That state's energy includes this, on which the methods can differ much. With 2 SCH₃, the Hf atom has moved 3.3 Å from its place in the rebuilt surface. Its own record lists a doubt.", "r²SCAN+rVV10": 0.44, "HSE06-D3(BJ)": 0.3, "rev-vdW-DF2": 0.47, "RPBE": 1.32, "ωB97M-V": 0.38}], "agreement": {"margin": 0.03, "all methods but RPBE": {"on_each_member's_sign": {"agree": 5, "disagree": 1, "too_close_to_tell": 1}, "on_each_pair's_order": {"agree": 17, "disagree": 4}}, "all methods": {"on_each_member's_sign": {"agree": 4, "disagree": 1, "too_close_to_tell": 2}, "on_each_pair's_order": {"agree": 16, "disagree": 5}}, "HSE06-D3(BJ) against r²SCAN+rVV10": {"on_each_member's_sign": {"agree": 6, "disagree": 0, "too_close_to_tell": 1}, "on_each_pair's_order": {"agree": 17, "disagree": 0, "too_close_to_tell": 4}, "mean_difference": -0.0829, "mean_absolute_difference_as_percent_of_the_mean_size": 25.1, "mean_absolute_difference_in_changes_between_members_as_percent_of_their_mean_size": 21.8}, "rev-vdW-DF2 against r²SCAN+rVV10": {"on_each_member's_sign": {"agree": 6, "disagree": 1}, "on_each_pair's_order": {"agree": 17, "disagree": 0, "too_close_to_tell": 4}, "mean_difference": -0.0629, "mean_absolute_difference_as_percent_of_the_mean_size": 20.2, "mean_absolute_difference_in_changes_between_members_as_percent_of_their_mean_size": 24.0}, "ωB97M-V against r²SCAN+rVV10": {"on_each_member's_sign": {"agree": 5, "disagree": 0}, "on_each_pair's_order": {"agree": 7, "disagree": 0, "too_close_to_tell": 3}, "mean_difference": 0.004, "mean_absolute_difference_as_percent_of_the_mean_size": 8.5, "mean_absolute_difference_in_changes_between_members_as_percent_of_their_mean_size": 22.3}, "RPBE against r²SCAN+rVV10": {"on_each_member's_sign": {"agree": 6, "disagree": 0, "too_close_to_tell": 1}, "on_each_pair's_order": {"agree": 16, "disagree": 1, "too_close_to_tell": 4}, "mean_difference": 0.317, "mean_absolute_difference_as_percent_of_the_mean_size": 89.9, "mean_absolute_difference_in_changes_between_members_as_percent_of_their_mean_size": 69.5}}}, {"quantity": "the energy for the atom to leave with its ligands, in eV", "methods_and_checks": ["A model of a step in thermal atomic layer etching. Materials and reagents are varied systematically, so this pair needn't be a known or workable etch. Each value is the energy of its equation's right side less the left, so a large positive one is a very unfavourable step. What isn't in square brackets is a gas. Each gas is the one written molecule, though some would condense or form dimers, as those of Al and Ga do strongly. Plane-wave PAW DFT, with no zero-point terms. Learned potentials proposed the structures, r²SCAN+rVV10 converged them, and any other method is a single point on those. RPBE has no dispersion term, so can put a state that dispersion binds, as it does a large adsorbed molecule, far too high. This sort missed our check against the temperatures at which chlorosilanes and TiCl₄ begin to etch fluoride powders, which tests only an order. Over 17 cases, the energy of an atom's whole removal from one flat face in r²SCAN+rVV10 put 28 of 38 like pairs (74%) in the measured order, where the mark was 75% and chance gives 50%. Those cases rest on seven slabs, and no other ligand or sort of surface was tested. With two or more ligands on the atom, one search alone can miss a far lower form. "], "members": [{"member": "CuCl₂(001)", "note": "[Cu with 2 SCH₃] → [vacancy] + Cu(SCH₃)₂. HSE06-D3(BJ), RPBE and rev-vdW-DF2 are less sure here.", "r²SCAN+rVV10": 4.07, "HSE06-D3(BJ)": 4.3, "rev-vdW-DF2": 3.44, "RPBE": 1.3}, {"member": "LaCl₃(10-10)", "note": "[La with 2 SCH₃] → [vacancy] + LaCl(SCH₃)₂.", "r²SCAN+rVV10": 5.76, "HSE06-D3(BJ)": 6.15, "rev-vdW-DF2": 5.37, "RPBE": 2.72, "ωB97M-V": 6.3}, {"member": "MgCl₂(10-14)", "note": "[Mg with 2 SCH₃] → [vacancy] + Mg(SCH₃)₂.", "r²SCAN+rVV10": 3.91, "HSE06-D3(BJ)": 4.15, "rev-vdW-DF2": 3.53, "RPBE": 1.89, "ωB97M-V": 3.91}, {"member": "MnCl₂(10-14)", "note": "[Mn with 2 SCH₃] → [vacancy] + Mn(SCH₃)₂.", "r²SCAN+rVV10": 3.51, "HSE06-D3(BJ)": 3.83, "rev-vdW-DF2": 3.03, "RPBE": 1.33, "ωB97M-V": 3.79}, {"member": "NiCl₂(10-14)", "note": "[Ni with 2 SCH₃] → [vacancy] + Ni(SCH₃)₂. In r²SCAN+rVV10 another spin of Ni(SCH₃)₂ lies within 0.3 eV, which the other methods didn't calculate and may prefer. RPBE and rev-vdW-DF2 are less sure here.", "r²SCAN+rVV10": 4.04, "HSE06-D3(BJ)": 4.03, "rev-vdW-DF2": 3.6, "RPBE": 1.47}, {"member": "chlorinated monoclinic HfO₂(-111), with 9.2 Cl per nm²", "note": "[Hf with 2 SCH₃] → [vacancy] + HfCl₂(SCH₃)₂. It starts from a rebuilt surface, 0.76 eV below the prepared one in r²SCAN+rVV10, in which the Hf atom has already come out onto the surface, 3.2 Å from its site, and has 5 Cl and 1 O as neighbours. Some O and Cl have also changed sites. With 2 SCH₃, 1 of the surface's own O has changed site. That state's energy includes this, on which the methods can differ much. With 2 SCH₃, the Hf atom has moved 3.3 Å from its place in the rebuilt surface. Around the vacancy, 1 of the surface's own O has changed site. That state's energy includes this, on which the methods can differ much. Its own record lists a doubt.", "r²SCAN+rVV10": 2.98, "HSE06-D3(BJ)": 3.45, "rev-vdW-DF2": 2.51, "ωB97M-V": 3.3}]}, {"quantity": "the energy of the whole removal from this site, in eV", "methods_and_checks": ["A model of a step in thermal atomic layer etching. Materials and reagents are varied systematically, so this pair needn't be a known or workable etch. Each value is the energy of its equation's right side less the left, so a large positive one is a very unfavourable step. What isn't in square brackets is a gas. Each gas is the one written molecule, though some would condense or form dimers, as those of Al and Ga do strongly. Plane-wave PAW DFT, with no zero-point terms. Learned potentials proposed the structures, r²SCAN+rVV10 converged them, and any other method is a single point on those. RPBE has no dispersion term, so can put a state that dispersion binds, as it does a large adsorbed molecule, far too high. This sort missed our check against the temperatures at which chlorosilanes and TiCl₄ begin to etch fluoride powders, which tests only an order. Over 17 cases, the energy of an atom's whole removal from one flat face in r²SCAN+rVV10 put 28 of 38 like pairs (74%) in the measured order, where the mark was 75% and chance gives 50%. Those cases rest on seven slabs, and no other ligand or sort of surface was tested. With two or more ligands on the atom, one search alone can miss a far lower form. "], "members": [{"member": "CuCl₂(001)", "note": "[surface] + 2 CH₃SH → [vacancy] + Cu(SCH₃)₂ + 2 HCl. HSE06-D3(BJ), RPBE and rev-vdW-DF2 are less sure here.", "r²SCAN+rVV10": 3.58, "HSE06-D3(BJ)": 3.83, "rev-vdW-DF2": 2.7, "RPBE": 1.24}, {"member": "LaCl₃(10-10)", "note": "[surface] + 2 CH₃SH → [vacancy] + LaCl(SCH₃)₂ + 2 HCl.", "r²SCAN+rVV10": 6.63, "HSE06-D3(BJ)": 6.76, "rev-vdW-DF2": 6.17, "RPBE": 3.99, "ωB97M-V": 7.22}, {"member": "MgCl₂(10-14)", "note": "[surface] + 2 CH₃SH → [vacancy] + Mg(SCH₃)₂ + 2 HCl.", "r²SCAN+rVV10": 5.22, "HSE06-D3(BJ)": 5.21, "rev-vdW-DF2": 4.77, "RPBE": 3.68, "ωB97M-V": 5.22}, {"member": "MnCl₂(10-14)", "note": "[surface] + 2 CH₃SH → [vacancy] + Mn(SCH₃)₂ + 2 HCl.", "r²SCAN+rVV10": 4.29, "HSE06-D3(BJ)": 4.48, "rev-vdW-DF2": 3.64, "RPBE": 2.42, "ωB97M-V": 4.67}, {"member": "NiCl₂(10-14)", "note": "[surface] + 2 CH₃SH → [vacancy] + Ni(SCH₃)₂ + 2 HCl. In r²SCAN+rVV10 another spin of Ni(SCH₃)₂ lies within 0.3 eV, which the other methods didn't calculate and may prefer. RPBE and rev-vdW-DF2 are less sure here.", "r²SCAN+rVV10": 4.18, "HSE06-D3(BJ)": 4.12, "rev-vdW-DF2": 3.39, "RPBE": 2.06, "ωB97M-V": 4.45}, {"member": "chlorinated monoclinic HfO₂(-111), with 9.2 Cl per nm²", "note": "[surface] + 2 CH₃SH → [vacancy] + HfCl₂(SCH₃)₂ + 2 HCl. It starts from a rebuilt surface, 0.76 eV below the prepared one in r²SCAN+rVV10, in which the Hf atom has already come out onto the surface, 3.2 Å from its site, and has 5 Cl and 1 O as neighbours. Some O and Cl have also changed sites. Around the vacancy, 1 of the surface's own O has changed site. That state's energy includes this, on which the methods can differ much. Its own record lists a doubt.", "r²SCAN+rVV10": 3.63, "HSE06-D3(BJ)": 3.84, "rev-vdW-DF2": 3.16, "RPBE": 1.51, "ωB97M-V": 3.92}], "agreement": {"margin": 0.03, "all methods but RPBE": {"on_each_member's_sign": {"agree": 6, "disagree": 0}, "on_each_pair's_order": {"agree": 14, "disagree": 0, "too_close_to_tell": 1}}, "all methods": {"on_each_member's_sign": {"agree": 6, "disagree": 0}, "on_each_pair's_order": {"agree": 14, "disagree": 0, "too_close_to_tell": 1}}, "HSE06-D3(BJ) against r²SCAN+rVV10": {"on_each_member's_sign": {"agree": 6, "disagree": 0}, "on_each_pair's_order": {"agree": 14, "disagree": 0, "too_close_to_tell": 1}, "mean_difference": 0.118, "mean_absolute_difference_as_percent_of_the_mean_size": 3.1, "mean_absolute_difference_in_changes_between_members_as_percent_of_their_mean_size": 11.3}, "rev-vdW-DF2 against r²SCAN+rVV10": {"on_each_member's_sign": {"agree": 6, "disagree": 0}, "on_each_pair's_order": {"agree": 15, "disagree": 0}, "mean_difference": -0.617, "mean_absolute_difference_as_percent_of_the_mean_size": 13.4, "mean_absolute_difference_in_changes_between_members_as_percent_of_their_mean_size": 16.5}, "ωB97M-V against r²SCAN+rVV10": {"on_each_member's_sign": {"agree": 5, "disagree": 0}, "on_each_pair's_order": {"agree": 10, "disagree": 0}, "mean_difference": 0.306, "mean_absolute_difference_as_percent_of_the_mean_size": 6.4, "mean_absolute_difference_in_changes_between_members_as_percent_of_their_mean_size": 18.3}, "RPBE against r²SCAN+rVV10": {"on_each_member's_sign": {"agree": 6, "disagree": 0}, "on_each_pair's_order": {"agree": 15, "disagree": 0}, "mean_difference": -2.1, "mean_absolute_difference_as_percent_of_the_mean_size": 45.9, "mean_absolute_difference_in_changes_between_members_as_percent_of_their_mean_size": 34.3}}}, {"quantity": "the energy of the whole removal from the bulk crystal, in eV", "methods_and_checks": ["A model of a step in thermal atomic layer etching. Materials and reagents are varied systematically, so this pair needn't be a known or workable etch. Each value is the energy of its equation's right side less the left, so a large positive one is a very unfavourable step. What isn't in square brackets is a gas. Each gas is the one written molecule, though some would condense or form dimers, as those of Al and Ga do strongly. Plane-wave PAW DFT, with no zero-point terms. Learned potentials proposed the structures, r²SCAN+rVV10 converged them, and any other method is a single point on those. RPBE has no dispersion term, so can put a state that dispersion binds, as it does a large adsorbed molecule, far too high. This sort missed our check against the temperatures at which chlorosilanes and TiCl₄ begin to etch fluoride powders, which tests only an order. Over 17 cases, the energy of an atom's whole removal from one flat face in r²SCAN+rVV10 put 28 of 38 like pairs (74%) in the measured order, where the mark was 75% and chance gives 50%. Those cases rest on seven slabs, and no other ligand or sort of surface was tested. With two or more ligands on the atom, one search alone can miss a far lower form. "], "members": [{"member": "CuCl₂(001)", "note": "[Cu's share of the crystal] + 2 CH₃SH → Cu(SCH₃)₂ + 2 HCl. It doesn't depend on the face.", "r²SCAN+rVV10": 2.03, "HSE06-D3(BJ)": 2.24, "rev-vdW-DF2": 1.47, "RPBE": 0.51}, {"member": "LaCl₃(10-10)", "note": "[La's share of the crystal] + 2 CH₃SH → LaCl(SCH₃)₂ + 2 HCl. It doesn't depend on the face.", "r²SCAN+rVV10": 5.19, "HSE06-D3(BJ)": 5.31, "rev-vdW-DF2": 4.85, "RPBE": 3.28, "ωB97M-V": 5.57}, {"member": "MgCl₂(10-14)", "note": "[Mg's share of the crystal] + 2 CH₃SH → Mg(SCH₃)₂ + 2 HCl. It doesn't depend on the face.", "r²SCAN+rVV10": 4.54, "HSE06-D3(BJ)": 4.51, "rev-vdW-DF2": 4.12, "RPBE": 3.23, "ωB97M-V": 4.53}, {"member": "MnCl₂(10-14)", "note": "[Mn's share of the crystal] + 2 CH₃SH → Mn(SCH₃)₂ + 2 HCl. It doesn't depend on the face.", "r²SCAN+rVV10": 3.77, "HSE06-D3(BJ)": 3.88, "rev-vdW-DF2": 3.23, "RPBE": 2.22, "ωB97M-V": 4.05}, {"member": "NiCl₂(10-14)", "note": "[Ni's share of the crystal] + 2 CH₃SH → Ni(SCH₃)₂ + 2 HCl. In r²SCAN+rVV10 another spin of Ni(SCH₃)₂ lies within 0.3 eV, which the other methods didn't calculate and may prefer. It doesn't depend on the face. RPBE is less sure here.", "r²SCAN+rVV10": 3.37, "HSE06-D3(BJ)": 3.38, "rev-vdW-DF2": 2.67, "RPBE": 1.56, "ωB97M-V": 3.61}], "agreement": {"margin": 0.03, "all methods but RPBE": {"on_each_member's_sign": {"agree": 5, "disagree": 0}, "on_each_pair's_order": {"agree": 10, "disagree": 0}}, "all methods": {"on_each_member's_sign": {"agree": 5, "disagree": 0}, "on_each_pair's_order": {"agree": 10, "disagree": 0}}, "HSE06-D3(BJ) against r²SCAN+rVV10": {"on_each_member's_sign": {"agree": 5, "disagree": 0}, "on_each_pair's_order": {"agree": 10, "disagree": 0}, "mean_difference": 0.084, "mean_absolute_difference_as_percent_of_the_mean_size": 2.5, "mean_absolute_difference_in_changes_between_members_as_percent_of_their_mean_size": 7.9}, "rev-vdW-DF2 against r²SCAN+rVV10": {"on_each_member's_sign": {"agree": 5, "disagree": 0}, "on_each_pair's_order": {"agree": 10, "disagree": 0}, "mean_difference": -0.512, "mean_absolute_difference_as_percent_of_the_mean_size": 13.5, "mean_absolute_difference_in_changes_between_members_as_percent_of_their_mean_size": 11.5}, "ωB97M-V against r²SCAN+rVV10": {"on_each_member's_sign": {"agree": 4, "disagree": 0}, "on_each_pair's_order": {"agree": 6, "disagree": 0}, "mean_difference": 0.222, "mean_absolute_difference_as_percent_of_the_mean_size": 5.4, "mean_absolute_difference_in_changes_between_members_as_percent_of_their_mean_size": 19.4}, "RPBE against r²SCAN+rVV10": {"on_each_member's_sign": {"agree": 5, "disagree": 0}, "on_each_pair's_order": {"agree": 10, "disagree": 0}, "mean_difference": -1.62, "mean_absolute_difference_as_percent_of_the_mean_size": 42.9, "mean_absolute_difference_in_changes_between_members_as_percent_of_their_mean_size": 19.9}}}]}